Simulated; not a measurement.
{"formula": "Sr2CaN", "space_group": "Immm", "property": "one free layer's structure and bands, and the energy to peel it off the crystal", "method": {"name": "r²SCAN+rVV10", "program": "dft", "known_error": "Layers with moments or a Hubbard U are all but untested against measurement, and in our tests of r²SCAN+rVV10 on others its exfoliation energies lay within the wide scatter of measurements for three crystals and 35% under the one measurement for a fourth, and of gapless layers only graphene has been compared, whose work function it put 0.3 eV too low."}, "notes": ["The layer's values leave out spin–orbit coupling.", "The free layer keeps the order of spins that it has within the crystal, and no other was tried.", "r²SCAN can give a metal moments that the real one lacks, so the layer's may be false, and so may the bands that it has with them.", "The layer was relaxed with about 14 Å of vacuum between its images, keeping its symmetry, and wasn't tested for distortions or unstable vibrations. Its cell is converged to about 0.3% by its stress, with any steps made between relaxations in fixed cells.", "The space group and the ground state are the bulk crystal's, as are the sizes of the errors in the later notes, though their warnings about the method hold for the layer too."], "caution": "Some of these results are doubtful; see the notes after them.", "structure": {"free_layer": {"layer_group_in_its_standard_setting": "pmmm", "cell": {"a": 3.92, "b": 4.859, "gamma": 90.0}, "columns": ["element", "x", "y", "height_Å"], "atoms": [["Sr", 0.0, 0.0, -1.741], ["Sr", 0.0, 0.0, 1.741], ["Ca", 0.5, 0.5, 0.0], ["N", 0.5, 0.0, 0.0]], "relaxed_in": "r²SCAN+rVV10"}, "bulk_crystal": {"cell": {"a": 3.92, "b": 4.967, "c": 13.244}, "sites": [["Sr", "4i", 0, 0, 0.3682], ["Ca", "2a", 0, 0, 0], ["N", "2d", 0.5, 0, 0.5]], "relaxed_in": "r²SCAN+rVV10", "starting_structure": "a calculated one from the Alexandria database"}}, "values": {"exfoliation_energy_meV_per_Å2": 49.8, "exfoliation_energy_meV_per_atom": 242, "layer_band_gap_eV": 0.0, "layer_states_at_fermi_level_per_eV_per_atom": 0.47, "layer_work_function_eV": 2.76, "layer_magnetic_order": "ferromagnetic", "layer_net_moment_μB_per_formula_unit": 0.03, "layer_thickness_between_outermost_nuclei_Å": 3.48, "layer_strain_when_freed_percent": {"least": -2.2, "greatest": 0.0}, "layer_spacing_in_the_crystal_Å": 6.62, "shortest_contact_between_layers_Å": 4.45}, "ground_state": {"method": "r²SCAN+rVV10", "program": "dft", "energy_above_hull_meV_per_atom": 91, "magnetic_order": "ferromagnetic", "kind_of_order_is_decided_in_this_method": false}, "notes_on_the_results": {"notes": ["The shortest contact between the crystal's layers is Sr–Sr, which may be partly a chemical bond, unlike those in the van der Waals crystals of our tests.", "The remaining notes are on the crystal's structure and ground state.", "The magnetic order is undecided, since no order with opposed spins was tried. DFT often gives a metal weak moments that the real one lacks, so this one's may not be real."]}, "run_times": {"this_property": ["r²SCAN+rVV10 single point, 3 runs (4 atoms, 1,540 k-points, spin-polarised): 47 to 58 s each on 16 vCPUs (AMD EPYC), summing to 2.6 min.", "r²SCAN+rVV10 single point, 2 runs (4 atoms, spin-polarised, cell with vacuum): 34 s (168 k-points) and 41 s (154 k-points) on 4 vCPUs (AMD EPYC).", "r²SCAN+rVV10 relaxation in a fixed cell, 5 runs (4 atoms, 154 k-points, spin-polarised, cell with vacuum, 3 steps): 15 to 20 s each on 16 vCPUs (AMD EPYC), summing to 85 s.", "r²SCAN+rVV10 single point with band energies (4 atoms, 168 k-points, bands at 156 k-points, spin-polarised, cell with vacuum): 18 s on 16 vCPUs (AMD EPYC).", "Together these used 74 vCPU-minutes."]}}